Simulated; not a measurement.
{"formula": "Ba2Pt8P", "space_group": "Amm2", "property": "plasma frequency and Fermi velocity", "method": {"name": "r²SCAN", "program": "The DFT code and BoltzTraP2 26.3.1", "known_error": "In our tests on 28 metals, its plasma frequencies missed the measured ones by 13% in the median and were mostly too high, most of all in the magnets Fe and FeSn, at 1.7 and 2.6 times the measured."}, "notes": ["BoltzTraP2 interpolated the bands from 8310 irreducible k-points. The sums over the Fermi surface are at 300 K, without spin–orbit coupling. The plasma frequency is Drude's, unscreened. All electrons are taken to have one mean free path λ, which isn't calculated. Correlations that make electrons heavier are left out."], "values": {"plasma_frequency_eV": 3.14, "rms_fermi_velocity_1e5_m_per_s": 4.44, "resistivity_times_mean_free_path_1e-16_ohm_m2": 23.2, "lowest_plasma_frequency_eV": 2.32, "highest_plasma_frequency_eV": 4.07, "resistivity_times_mean_free_path_along_best_axis_1e-16_ohm_m2": 14.2, "resistivity_times_mean_free_path_along_worst_axis_1e-16_ohm_m2": 43.8}, "structure": {"cell": {"a": 4.246, "b": 18.145, "c": 5.547}, "sites": [["Ba", "4d", 0, 0.1219, 0], ["Pt", "2a", 0, 0, 0.4893], ["Pt", "2b", 0.5, 0, 0.8778], ["Pt", "4d", 0, 0.2007, 0.4997], ["Pt", "4e", 0.5, 0.1092, 0.4974], ["Pt", "4e", 0.5, 0.2491, 0.7518], ["P", "2b", 0.5, 0, 0.2889]], "relaxed_in": "r²SCAN", "starting_structure": "a calculated one, made by putting other elements into a structure from the Materials Project or the Crystallography Open Database and relaxing it with the learned potential PET-OMat"}, "ground_state": {"method": "r²SCAN", "program": "dft", "energy_above_hull_meV_per_atom": 0, "magnetic_order": "none"}, "notes_on_the_results": {"notes": ["The plasma frequency is 4.07 eV along a, 2.78 along c and 2.32 along b, with a root mean square of 3.14. On their own k-mesh, these sums have 0.37 states per eV and atom at the Fermi level.", "The resistivity times λ is 14.2 × 10⁻¹⁶ Ω m² along a, 27.8 along c and 43.8 along b, with a harmonic mean of 23.2."]}, "run_times": {"this_property": ["r²SCAN single point with band energies, 21 runs (11 atoms, 240 k-points): from 15 s (bands at 70 k-points) to 65 s (bands at 1,039 k-points) on 16 vCPUs (AMD EPYC), summing to 16 min.", "BoltzTraP2, band interpolation and Boltzmann transport, 5 runs (11 atoms, 5 bands): from 4 s (70 irreducible k-points) to 75 s (2,958 irreducible k-points) on 4 vCPUs (AMD EPYC), summing to 98 s.", "BoltzTraP2, band interpolation and Boltzmann transport (11 atoms, 5 bands, 8,310 irreducible k-points): 4.2 min on 32 vCPUs (AMD EPYC).", "Together these used 6.7 vCPU-hours."]}}